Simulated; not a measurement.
{"property": "XPS core-level shifts at a defect", "host": "SiGe, ordered as zinc blende (the real alloy is random)", "formula": "SiGe", "space_group": "F-43m", "defect": "an interstitial Si", "symbol": "Si_i(0)", "charge": 0, "series": ["Core-level shifts of the host's atoms around native defects in SiGe, ordered as zinc blende (the real alloy is random)"], "method": "Every value is calculated by DFT, and not measured, in the plane-wave PAW program VASP 6.6.1. The cell has 216 sites, on a lattice from r²SCAN in our DFT code, with one mean-value k-point, a cutoff of 410 eV, a finer grid for the density than usual and the PAW files Ge_GW and Si_GW. The Ge that gets a hole has Ge_d_GW instead, whose d shell is in the valence, both with the hole and without, but not in the relaxation or the table of atoms. The start is the lowest state of this charge in an earlier search of many sites, shapes and spins, in r²SCAN and HSE06. Its relaxation is in the meta-GGA r²SCAN, as a closed shell. That state's bonds, charges and core levels are used to choose at most three atoms, within 5.5 Å of the defect. On that structure, r²SCAN, the screened hybrid HSE06 and the GGA PBEsol give each one's binding energy as the difference of two total energies (ΔSCF), without and with a whole core hole. Its electron leaves the cell, the valence electrons relax, and the atoms and the other core electrons are held. The hole has no spin, and there is no spin–orbit coupling. Such an energy holds a constant of the PAW file, so only its shift is given, from a reference in the same supercell. Our own code aligns each cell with the perfect one by its far atoms' core levels, and takes out the potential of a charged defect's images, as Kumagai and Oba's point charges (Phys. Rev. B 89, 195205) in the crystal's calculated static permittivity. Bader charges are from critic2, with the smooth valence density summed in the whole density's basins, so they can differ from all-electron ones. The warm-ups start from neutral atoms' density, which in a charged cell draws a harmless warning from VASP's mixer (BRMIX).", "definitions": "A positive shift is to a higher binding energy. It's that between two peaks of one sample, with one Fermi level, in the limit of few defects. A defect that moves the Fermi level also moves all the peaks together, which isn't counted. A charged defect's own potential is counted, with no screening by free carriers or by a nearby defect of the other sign. The initial-state part is from the Kohn–Sham core level in the ground state, and the screening part is the rest, which is negative where the electrons screen the hole better than at the reference. The final state is the one that an SCF with a closed shell reached, and there are no satellites, widths or intensities. Few atoms lie beside a dilute defect, so a shift doesn't show that its peak could be seen. A small v is a vacancy.", "lab_check": "This method missed its lab check, whose mark was a mean miss of 25%. On 36 shifts of a host's atom with one or two known bonds changed, r²SCAN's mean miss was 0.63 eV, or 56% of the measured shifts' mean size (59% in HSE06 and 52% in PBEsol). Of the 34 that were measured at 0.3 eV or more, it gave 33 the right sign and 1 almost no shift, but it gave the smaller shift of Si–H in silicon the wrong sign. All are lines of O, C, Si, Ge or As, so no metal's line was checked, and none was measured at a lone defect in a bulk crystal. They are of the same bond at a surface, at an interface or in a film, where its strain, screening and charge differ. Our shift was too large in 13 of the 14 where our defect was charged (mostly O–H), and too small in 15 of the 22 where it was neutral. On 6 shifts between two forms of a guest, mostly in heavily doped or implanted samples, r²SCAN's mean miss was 2.55 eV (89%), with every sign right. Most of that miss is from two shifts in SiO₂ between forms of opposite charge, which it made about 2.5 times too large.", "known_error": "In our tests in r²SCAN, a cell about twice as large moved 35 shifts at 16 charged defects by a mean 0.02 eV (1.5% of their mean size) and at most 0.08, and 12 shifts at 6 neutral ones by a mean 0.04 eV (6%) and at most 0.15, at a deep defect in silicon. A cutoff of 600 eV with harder PAW files for the light elements moved 20 shifts by a mean 0.01 eV (0.7%). Like atoms' core levels in the perfect cells differ by up to 0.04 eV, and mostly by under 0.01, so a shift of under 0.1 eV means little. Searching 47 defects again, with three times the random moves, found a state that was over 0.1 eV lower at 5 of their 154 stable charges (3%), all in oxides.", "notes": ["In r²SCAN 0.22 electrons lie in Bader basins with no nucleus, in the vacancy or in bonds, and no atom's charge counts them.", "With one k-point, atoms that should be alike beside a deep defect in silicon can differ in their places and shifts, and the most shifted of them is the one given. This host's narrow gap probably gives it the same error.", "In our tests on a few gas molecules, the frozen core of this PAW file for Si made Si 2p shifts about 10% larger than all-electron ΔSCF's in PySCF with bonds to F or Cl, and about 20% with bonds to O."], "lines": [{"line": "Si 2p", "atom": "Si2", "which": "part of the defect itself, on no site of Si's own or sharing one", "neighbours_in_r²SCAN": "4 Si at 2.35 to 2.49 Å and 1 Ge at 2.56 Å", "against": "the line of Si in the perfect crystal", "shift_eV": {"r²SCAN": 0.13, "HSE06": 0.14, "PBEsol": 0.11}, "agreement_between_methods": "The three methods agree on the sign. They span 0.03 eV, or 24% of their mean size.", "parts_in_r²SCAN_eV": {"initial_state": 0.12, "screening": 0.01}, "alignment_and_images_included_in_r²SCAN_eV": 0.05, "reference_sites_in_r²SCAN": [{"neighbours": "4 Ge at 2.40 Å", "Bader_charge_e": 0.35}]}, {"line": "Ge 2p", "atom": "Ge1", "which": "part of the defect itself, on no site of Ge's own or sharing one", "neighbours_in_r²SCAN": "2 Ge at 2.43 to 2.63 Å and 5 Si at 2.48 to 2.92 Å", "Bader_charge_in_r²SCAN_e": -0.06, "against": "the line of Ge in the perfect crystal", "shift_eV": {"r²SCAN": -0.05, "HSE06": -0.04, "PBEsol": -0.03}, "agreement_between_methods": "The three methods agree that it's within 0.1 eV of zero. They span 0.02 eV.", "parts_in_r²SCAN_eV": {"initial_state": 0.1, "screening": -0.15}, "alignment_and_images_included_in_r²SCAN_eV": 0.05, "reference_sites_in_r²SCAN": [{"neighbours": "4 Si at 2.40 Å", "Bader_charge_e": -0.35}]}, {"line": "Ge 2p", "atom": "Ge9", "which": "of the Ge at and around the defect, the one with the largest initial-state shift, which is bonded to the defect's own Ge", "neighbours_in_r²SCAN": "4 Si at 2.39 to 2.58 Å and 1 Ge at 2.63 Å", "Bader_charge_in_r²SCAN_e": -0.37, "against": "the line of Ge in the perfect crystal", "shift_eV": {"r²SCAN": 0.26, "HSE06": 0.26, "PBEsol": 0.23}, "agreement_between_methods": "The three methods agree on the sign. They span 0.03 eV, or 12% of their mean size.", "parts_in_r²SCAN_eV": {"initial_state": 0.38, "screening": -0.12}, "alignment_and_images_included_in_r²SCAN_eV": 0.05, "reference_sites_in_r²SCAN": [{"neighbours": "4 Si at 2.40 Å", "Bader_charge_e": -0.35}]}], "structure_in_r²SCAN": {"shape": "One Ge lies between the sites, with 2 Ge at 2.43 to 2.63 Å and 5 Si at 2.48 to 2.92 Å. One Si lies on a 4-fold site of Ge, with 4 Si at 2.35 to 2.49 Å and 1 Ge at 2.56 Å. One Si lies between the sites, with 3 Ge at 2.38 to 2.58 Å and 4 Si at 2.49 to 2.95 Å. A 4-fold site of Si is empty, 1.48 Å from the Ge, 2.57 Å from the Si and 1.44 Å from the Si.", "largest_force_eV_per_Å": 0.03, "triplet_above_the_closed_shell_at_this_structure_and_k_point_eV": 0.93, "nearest_and_most_shifted_atoms": {"columns": "atom, x, y and z (Å from the defect's middle), Bader charge (e), and initial-state shift (eV; Ge 2p and Si 2p) from its own site in the perfect crystal, or for one of the defect's own atoms from its reference. The initial-state shifts of Ge are rough here, with the d shell frozen, which has moved them by up to 0.6 eV, or more than their size", "rows": ["Ge1 -1.257 -0.525 0.008 -0.06 +0.11", "Si2 1.131 -1.083 0.727 -0.16 +0.12", "Si3 0.502 1.224 0.020 +0.04 -0.06", "Si4 2.396 -2.380 -0.766 +0.33 +0.06", "Si5 2.405 0.418 2.008 +0.38 +0.12", "Si6 -0.393 -2.387 1.997 +0.35 +0.16", "Ge7 1.091 1.834 -2.204 -0.41 -0.15", "Ge8 -1.873 -1.128 -2.266 -0.36 -0.14", "Ge9 -1.866 1.922 0.758 -0.37 +0.37", "Si10 -3.245 -2.488 -0.823 +0.34 -0.07", "Si11 -3.178 0.344 2.031 +0.38 +0.18", "Si12 2.470 3.225 -0.804 +0.34 -0.09", "Si13 -0.318 3.204 2.050 +0.42 +0.15", "Ge14 -1.791 -3.794 0.609 -0.33 +0.05", "Ge15 -4.555 -1.040 0.608 -0.33 +0.05", "Ge16 3.805 1.800 0.615 -0.34 +0.02", "Ge17 -4.621 -3.865 -2.170 -0.38 -0.16", "Ge18 3.852 4.608 -2.156 -0.39 -0.17"]}, "primitive_cell_Å": ["2.7734 -2.7734 0.0000", "-2.7734 0.0000 -2.7734", "2.7734 2.7734 0.0000"], "supercell_matrix": [[3, 6, 3], [3, 0, 3], [3, 0, -3]], "nearest_image_Å": 16.6}, "run_times": ["r²SCAN relaxation in VASP, with core levels and a triplet's single point (217 atoms): 5,267 s on 16 vCPUs (AMD EPYC).", "r²SCAN relaxation of the perfect cell in VASP, with core levels (216 atoms): 697 s on 16 vCPUs (AMD EPYC).", "r²SCAN single point in VASP, and its Bader charges in critic2, 2 runs (216 to 217 atoms): 712 to 859 s each on 16 vCPUs (AMD EPYC).", "r²SCAN single points without a core hole and with each, in VASP, from a semilocal warm-up, 5 runs (216 to 217 atoms): 658 to 1,031 s each on 16 vCPUs (AMD EPYC, Intel Xeon).", "HSE06 single point without a core hole, in VASP, from a semilocal warm-up, 5 runs (216 to 217 atoms): 1,631 to 2,482 s each on 16 vCPUs (AMD EPYC, Intel Xeon).", "HSE06 single point with a core hole, in VASP, from a semilocal warm-up, 5 runs (216 to 217 atoms): 1,411 to 2,332 s each on 16 vCPUs (AMD EPYC).", "PBEsol single points without a core hole and with each, in VASP, from a semilocal warm-up, 5 runs (216 to 217 atoms): 280 to 514 s each on 16 vCPUs (AMD EPYC, Intel Xeon).", "PBEsol single point without a core hole, in VASP, from a semilocal warm-up (216 atoms): 227 s on 16 vCPUs (Intel Xeon)."]}